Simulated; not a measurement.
{"series": "XPS lines: Interstitial C at the interface, for monoclinic HfO₂ between electrodes, by the electrode", "what_changes": "the electrode. The atom with the hole differs too, as each member says", "about": "These values are gathered from the members' own records, and the series may have further members that aren't given here. A pair of members is compared in the methods that have both. The methods disagree on it if two put it in opposite orders, each by more than any stated margin, and it's otherwise too close to tell if one is within that margin. Signs are counted likewise. A percentage is null where the mean size is within the margin. Agreement between methods doesn't show that they're right.", "quantities": [{"quantity": "the added atom's C 1s binding energy from the Fermi level, in eV", "methods_and_checks": ["XPS binding energies by ΔSCF in VASP 6.6.1, with plane waves to 420 eV and PAW potentials, in the meta-GGA r²SCAN, the meta-GGA LAK and the GGA PBEsol, each self-consistent. A binding energy is the total energy with one core electron taken from one atom, less the ground state's, with the atoms held. The valence electrons relax about the hole. The hole is spherical and has no spin, and the other core electrons are frozen, so there are no multiplets, spin–orbit splittings, satellites or widths. The structures were relaxed beforehand in our DFT code's r²SCAN. The runs have the one k-point (¼, ¼, 0), 0.2 eV of Gaussian smearing and no spin. The electron goes to the Fermi level, so the cell stays neutral. The hole's periodic images are removed by this study's own model of a Gaussian charge between grounded plates, with the oxide's calculated optical permittivity. The metal's electrons screen the hole, partly on its own atom, whose gain is counted in the bands within about 1 eV of the Fermi level. Holes are made only in the metal and within about 5.5 Å of it, since in so small a cell a further one and its images can pull the oxide's conduction band down to the Fermi level. The defect has the lowest form that a search found near its site, from starts that were built by rule or proposed by learned potentials. It's named as it was built, and its bonds show what it became. Only a few of the added and near atoms have a hole. Most near ones were picked for a bond to an added atom or for the largest change of their potential in our DFT code, so they aren't typical. The Fermi level sets its charge. Its own images are removed by that model too, with the static permittivity and a charge that is fitted to the far atoms' levels. Each binding energy is calculated as a difference from the same line in a gas, and put on an absolute scale by the measured C 1s at 290.91 eV in CH₄ (as given in Huang, J. Chem. Theory Comput., 20, 7990, 2024). A shift uses no measured value. Against measurements, this study's HSE06 values (r²SCAN's at metals) were off on average by 0.32 eV (28.4%) in 55 shifts of atoms at interfaces or defects (with the right sign in 50 of the 51 of 0.3 eV or more), 0.33 eV (12.1%) in 16 shifts between layers (with the right sign in 16 of the 16 of 0.3 eV or more) and 0.42 eV (42% of a typical shift of 1 eV) in 38 lines counted from another element's or from a metal's Fermi level. Our marks are 25% with nine right signs in ten for each of the first two groups, and 0.5 eV for the third. By those, the first misses. Without GeO₂'s values, whose miss led us to change Ge's PAW file, the first group was 0.29 eV (26.6%) off, and the first misses. 49 more measured values have no calculated one. A measured peak's assignment to a bonding is itself often inferred, and some were measured on another shell, as Ga's and Ge's 3d. As a test of the frozen core, HSE06's shifts between gas molecules were set against all-electron ΔSCF in PySCF: C 1s was, on average over 6 shifts, 0.09 eV (2%) off, mostly too large. Each value is one atom's, in one small model, and atoms of one bonding differ by a few tenths of an eV in a glass. The core is frozen but for the hole."], "members": [{"member": "TiN(001), on the oxide's (010) face: interstitial C, 2.1 Å into the monoclinic HfO₂(010) from the electrode's outer plane at interface 1: C289, added, with bonds to three Hf and one Ti", "note": "With the defect, O143 lies 2.4 Å from its own site in the clean stack; the added C289 has taken the site of O143; 14 bonds beyond the defect's own atoms have formed or broken, so the changes include a rearrangement of the stack.", "r²SCAN": 281.04, "LAK": 280.97, "PBEsol": 281.4}, {"member": "Ti₃AlC(001), on the oxide's (001) face: interstitial C, 0.5 Å outside the electrode's outer plane at interface 1: C277, added, with bonds to three Ti, two Al and one Hf", "r²SCAN": 282.52, "LAK": 282.52, "PBEsol": 282.87}], "agreement": {"margin": 0.1, "all methods": {"on_each_member's_sign": {"agree": 2, "disagree": 0}, "on_each_pair's_order": {"agree": 1, "disagree": 0}}, "LAK against r²SCAN": {"on_each_member's_sign": {"agree": 2, "disagree": 0}, "on_each_pair's_order": {"agree": 1, "disagree": 0}, "mean_difference": -0.035, "mean_absolute_difference_as_percent_of_the_mean_size": 0.0, "mean_absolute_difference_in_changes_between_members_as_percent_of_their_mean_size": 4.7}, "PBEsol against r²SCAN": {"on_each_member's_sign": {"agree": 2, "disagree": 0}, "on_each_pair's_order": {"agree": 1, "disagree": 0}, "mean_difference": 0.355, "mean_absolute_difference_as_percent_of_the_mean_size": 0.1, "mean_absolute_difference_in_changes_between_members_as_percent_of_their_mean_size": 0.7}}}, {"quantity": "the change that the defect makes in an atom's O 1s binding energy, in eV", "methods_and_checks": ["XPS binding energies by ΔSCF in VASP 6.6.1, with plane waves to 420 eV and PAW potentials, in the meta-GGA r²SCAN, the meta-GGA LAK and the GGA PBEsol, each self-consistent. A binding energy is the total energy with one core electron taken from one atom, less the ground state's, with the atoms held. The valence electrons relax about the hole. The hole is spherical and has no spin, and the other core electrons are frozen, so there are no multiplets, spin–orbit splittings, satellites or widths. The structures were relaxed beforehand in our DFT code's r²SCAN. The runs have the one k-point (¼, ¼, 0), 0.2 eV of Gaussian smearing and no spin. The electron goes to the Fermi level, so the cell stays neutral. The hole's periodic images are removed by this study's own model of a Gaussian charge between grounded plates, with the oxide's calculated optical permittivity. The metal's electrons screen the hole, partly on its own atom, whose gain is counted in the bands within about 1 eV of the Fermi level. Holes are made only in the metal and within about 5.5 Å of it, since in so small a cell a further one and its images can pull the oxide's conduction band down to the Fermi level. The defect has the lowest form that a search found near its site, from starts that were built by rule or proposed by learned potentials. It's named as it was built, and its bonds show what it became. Only a few of the added and near atoms have a hole. Most near ones were picked for a bond to an added atom or for the largest change of their potential in our DFT code, so they aren't typical. The Fermi level sets its charge. Its own images are removed by that model too, with the static permittivity and a charge that is fitted to the far atoms' levels. Each binding energy is calculated as a difference from the same line in a gas, and put on an absolute scale by the measured O 1s at 539.9 eV in H₂O (as given in Huang, J. Chem. Theory Comput., 20, 7990, 2024). A shift uses no measured value. Against measurements, this study's HSE06 values (r²SCAN's at metals) were off on average by 0.32 eV (28.4%) in 55 shifts of atoms at interfaces or defects (with the right sign in 50 of the 51 of 0.3 eV or more), 0.33 eV (12.1%) in 16 shifts between layers (with the right sign in 16 of the 16 of 0.3 eV or more) and 0.42 eV (42% of a typical shift of 1 eV) in 38 lines counted from another element's or from a metal's Fermi level. Our marks are 25% with nine right signs in ten for each of the first two groups, and 0.5 eV for the third. By those, the first misses. Without GeO₂'s values, whose miss led us to change Ge's PAW file, the first group was 0.29 eV (26.6%) off, and the first misses. 49 more measured values have no calculated one. A measured peak's assignment to a bonding is itself often inferred, and some were measured on another shell, as Ga's and Ge's 3d. Of the shifts in the first two groups, O's 12 were 0.50 eV (32.1%) off. As a test of the frozen core, HSE06's shifts between gas molecules were set against all-electron ΔSCF in PySCF: O 1s was, on average over 15 shifts, 0.02 eV (1%) off. Each value is one atom's, in one small model, and atoms of one bonding differ by a few tenths of an eV in a glass. The core is frozen but for the hole."], "members": [{"member": "TiN(001), on the oxide's (010) face: interstitial C, 2.1 Å into the monoclinic HfO₂(010) from the electrode's outer plane at interface 1: O143, 2.7 Å from the defect's centre, with bonds to three Hf", "note": "With the defect, O143 lies 2.4 Å from its own site in the clean stack; the added C289 has taken the site of O143; 14 bonds beyond the defect's own atoms have formed or broken, so the changes include a rearrangement of the stack.", "r²SCAN": -1.19, "LAK": -1.23, "PBEsol": -1.07}, {"member": "Ti₃AlC(001), on the oxide's (001) face: interstitial C, 0.5 Å outside the electrode's outer plane at interface 1: O104, 2.9 Å from the defect's centre, with bonds to two Hf and one Ti", "r²SCAN": -0.16, "LAK": -0.15, "PBEsol": -0.18}], "agreement": {"margin": 0.1, "all methods": {"on_each_member's_sign": {"agree": 2, "disagree": 0}, "on_each_pair's_order": {"agree": 1, "disagree": 0}}, "LAK against r²SCAN": {"on_each_member's_sign": {"agree": 2, "disagree": 0}, "on_each_pair's_order": {"agree": 1, "disagree": 0}, "mean_difference": -0.015, "mean_absolute_difference_as_percent_of_the_mean_size": 3.7, "mean_absolute_difference_in_changes_between_members_as_percent_of_their_mean_size": 4.9}, "PBEsol against r²SCAN": {"on_each_member's_sign": {"agree": 2, "disagree": 0}, "on_each_pair's_order": {"agree": 1, "disagree": 0}, "mean_difference": 0.05, "mean_absolute_difference_as_percent_of_the_mean_size": 10.4, "mean_absolute_difference_in_changes_between_members_as_percent_of_their_mean_size": 13.6}}}, {"quantity": "the change that the defect makes in an atom's Ti 2p binding energy, in eV", "methods_and_checks": ["XPS binding energies by ΔSCF in VASP 6.6.1, with plane waves to 420 eV and PAW potentials, in the meta-GGA r²SCAN, the meta-GGA LAK and the GGA PBEsol, each self-consistent. A binding energy is the total energy with one core electron taken from one atom, less the ground state's, with the atoms held. The valence electrons relax about the hole. The hole is spherical and has no spin, and the other core electrons are frozen, so there are no multiplets, spin–orbit splittings, satellites or widths. The structures were relaxed beforehand in our DFT code's r²SCAN. The runs have the one k-point (¼, ¼, 0), 0.2 eV of Gaussian smearing and no spin. The electron goes to the Fermi level, so the cell stays neutral. The hole's periodic images are removed by this study's own model of a Gaussian charge between grounded plates, with the oxide's calculated optical permittivity. The metal's electrons screen the hole, partly on its own atom, whose gain is counted in the bands within about 1 eV of the Fermi level. Holes are made only in the metal and within about 5.5 Å of it, since in so small a cell a further one and its images can pull the oxide's conduction band down to the Fermi level. The defect has the lowest form that a search found near its site, from starts that were built by rule or proposed by learned potentials. It's named as it was built, and its bonds show what it became. Only a few of the added and near atoms have a hole. Most near ones were picked for a bond to an added atom or for the largest change of their potential in our DFT code, so they aren't typical. The Fermi level sets its charge. Its own images are removed by that model too, with the static permittivity and a charge that is fitted to the far atoms' levels. Each binding energy is calculated as a difference from the same line in a gas, and put on an absolute scale by the measured Ti 2p₃/₂ at 465.4 eV in TiCl₄ (as given in Kahk, Faraday Discuss., 236, 364, 2022). A shift uses no measured value. Against measurements, this study's HSE06 values (r²SCAN's at metals) were off on average by 0.32 eV (28.4%) in 55 shifts of atoms at interfaces or defects (with the right sign in 50 of the 51 of 0.3 eV or more), 0.33 eV (12.1%) in 16 shifts between layers (with the right sign in 16 of the 16 of 0.3 eV or more) and 0.42 eV (42% of a typical shift of 1 eV) in 38 lines counted from another element's or from a metal's Fermi level. Our marks are 25% with nine right signs in ten for each of the first two groups, and 0.5 eV for the third. By those, the first misses. Without GeO₂'s values, whose miss led us to change Ge's PAW file, the first group was 0.29 eV (26.6%) off, and the first misses. 49 more measured values have no calculated one. A measured peak's assignment to a bonding is itself often inferred, and some were measured on another shell, as Ga's and Ge's 3d. As a test of the frozen core, HSE06's shifts between gas molecules were set against all-electron ΔSCF in PySCF: Ti 2p was, in one shift, 0.29 eV (7%) too large. Each value is one atom's, in one small model, and atoms of one bonding differ by a few tenths of an eV in a glass. The core is frozen but for the hole."], "members": [{"member": "TiN(001), on the oxide's (010) face: interstitial C, 2.1 Å into the monoclinic HfO₂(010) from the electrode's outer plane at interface 1: Ti103, bonded to the added C, with bonds to five N and one C", "note": "With the defect, O143 lies 2.4 Å from its own site in the clean stack; the added C289 has taken the site of O143; 14 bonds beyond the defect's own atoms have formed or broken, so the changes include a rearrangement of the stack.", "r²SCAN": 0.34, "LAK": 0.39, "PBEsol": 0.23}, {"member": "Ti₃AlC(001), on the oxide's (001) face: interstitial C, 0.5 Å outside the electrode's outer plane at interface 1: Ti92, bonded to the added C, with bonds to two Al, two C and one O", "r²SCAN": 0.04, "LAK": 0.04, "PBEsol": 0.02}], "agreement": {"margin": 0.1, "all methods": {"on_each_member's_sign": {"agree": 1, "disagree": 0, "too_close_to_tell": 1}, "on_each_pair's_order": {"agree": 1, "disagree": 0}}, "LAK against r²SCAN": {"on_each_member's_sign": {"agree": 1, "disagree": 0, "too_close_to_tell": 1}, "on_each_pair's_order": {"agree": 1, "disagree": 0}, "mean_difference": 0.025, "mean_absolute_difference_as_percent_of_the_mean_size": 13.2, "mean_absolute_difference_in_changes_between_members_as_percent_of_their_mean_size": 16.7}, "PBEsol against r²SCAN": {"on_each_member's_sign": {"agree": 1, "disagree": 0, "too_close_to_tell": 1}, "on_each_pair's_order": {"agree": 1, "disagree": 0}, "mean_difference": -0.065, "mean_absolute_difference_as_percent_of_the_mean_size": 34.2, "mean_absolute_difference_in_changes_between_members_as_percent_of_their_mean_size": 30.0}}}]}